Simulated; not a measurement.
{"material": "amorphous SiO₂/largely crystalline HfO₂ with an oxide layer of 75% Al and 25% Pb", "family": "dipole layers between amorphous silica and largely crystalline hafnia", "design": {"dopant": "Pb", "codopant": "Al", "share": 75}, "added_cations_1e14_per_cm2": {"Al": 5.44, "Pb": 1.81}, "method": "Learned potentials made this structure. NEP89 quenched the two films, and PET-MAD relaxed them, and then, with every mass set to 25 u, melted the middle of the stack at 5000 K, held it at 3200 K for 4.5 ps, cooled it to 1400 K in 9 ps and then to 100 K, and relaxed it. r²SCAN at 500 eV (PAW, Γ point, dipole correction) then relaxed it for up to 12 steps, towards 0.12 eV/Å. Atoms tagged 0 stayed where the potentials put them, and those tagged 2 moved as one body. The undoped stacks' and crystalline oxides' values were calculated beforehand in the DFT code, with the same PAW files. A threshold shift is the vacuum step of a blank, which is the same stack with a layer of HfO₂, less this stack's.", "check_against_measurements": "This method missed its check: for six elements, differences between mean shifts were 0.32 V off, where 0.25 was allowed and predicting no change gives 0.44. That supports a large change's direction, and not its size. The other quantities are unchecked. Measured with Al alone, in other stacks: +40 mV for each 10¹⁴/cm² (Suarez-Segovia et al., IEEE Electron Device Letters), and +0.12 V for 0.56 nm of its oxide (Zheng et al., IEEE Transactions on Electron Devices, 2022). No measured shift was compared for Pb.", "limits": "There is no silicon channel, gate metal or fixed charge, and the layer was put at the interface by hand. The potentials have no explicit long-range electrostatics. PET-MAD's energies favour large dipoles more than r²SCAN's do, so it probably exaggerates differences between layers. The slab's free faces can set its gap. The melt's height is fixed by an assumed volume for each oxide, which the added thickness mostly repeats.", "note": "This is one small glass. Its step scatters from glass to glass by 0.6 to 1.2 V, depending on the layer, so only the mean of many is a prediction. A state's shares are as the DFT code divides it among the atoms, and another division would give other shares.", "zero_of_the_shifts": "The blank only adds HfO₂ to HfO₂, which should shift nothing, yet its vacuum step lies 0.26 ± 0.05 V from that of the stack with no layer, for an unknown cause. So the zero of these shifts is unsure by about that much, and those from the blank were mostly more negative than the measured ones. This layer's mean shift is negative from the blank and positive from the stack with no layer, so the calculation doesn't show which way it moves a threshold.", "threshold_shift_of_all_cells_V": {"mean": -0.208, "standard_error": 0.081, "cells": 128, "mean_from_the_stack_with_no_layer": 0.057}, "r2SCAN": {"vacuum_step_hafnia_less_silica_eV": -1.141, "slab_gap_eV": 3.743, "highest_filled_state_shares": {"O": 0.94, "Si": 0.0, "Hf": 0.05, "Al": 0.01, "Pb": 0.0}, "lowest_empty_state_shares": {"O": 0.39, "Si": 0.0, "Hf": 0.13, "Al": 0.01, "Pb": 0.46}, "threshold_shift_V": 0.134, "largest_force_left_eV_per_angstrom": 0.105, "dopants": {"Al": {"effective_coordination_number": 4.38, "oxygen_bond_angstrom": 1.811, "share_of_its_oxygens_on_Si": 0.33, "share_of_its_oxygens_on_Hf": 0.71}, "Pb": {"effective_coordination_number": 4.01, "oxygen_bond_angstrom": 2.435, "share_of_its_oxygens_on_Si": 0.36, "share_of_its_oxygens_on_Hf": 0.82}}, "Si_O_Si_bridges": 43, "oxygens_on_one_Si": 10, "O_O_bonds": 0}, "structure_from_the_learned_potentials": {"cell_angstrom": [10.5, 10.5, 29.0], "elements": "O Si O Si O O O O O O Si O Si O O O O Si O Si O O O Si O O Si O O O O Si Si Si O O Si O Si O O O O O O O Si Si Si O Si O Si Si O Si O O O O Si O Si Si O O O O O O Si O O Hf O O Hf Hf Hf Hf O Hf O O Hf O Hf Hf Hf Hf O Hf O O O Hf O O Hf Hf O O O O O O O O O O O Hf Hf O O O O O Hf O Hf Hf O Hf Hf O O O Hf O O O O O O O Hf O O O O O O O O Al Al O O Al O O O Pb O O Pb Al Al O Al O O", "tags": "0111001110100100101001000110011000001110001100011101000001111011111110112112122221121222211112211221122221221212112122212112111222211211111212111111111111111111111", "positions_angstrom": [[3.092, 1.121, 7.726], [0.551, 8.553, 11.41], [5.383, 6.017, 9.845], [6.088, 9.364, 11.064], [2.183, 6.984, 5.934], [3.866, 6.94, 7.975], [1.091, 1.755, 9.938], [10.373, 7.37, 10.556], [3.002, 0.702, 11.524], [9.058, 6.115, 8.644], [3.036, 9.82, 10.709], [5.565, 9.463, 7.567], [1.804, 0.98, 8.691], [9.719, 5.592, 13.633], [3.583, 2.873, 5.911], [0.832, 9.074, 6.573], [8.945, 1.311, 10.089], [8.568, 6.41, 7.133], [2.264, 10.042, 9.32], [7.041, 9.083, 8.129], [3.903, 4.361, 8.208], [1.894, 5.519, 12.695], [1.005, 6.893, 8.246], [4.42, 4.039, 6.694], [9.868, 6.897, 6.244], [6.165, 7.852, 11.738], [10.376, 1.008, 10.773], [9.535, 0.22, 5.565], [8.294, 2.97, 8.194], [10.46, 1.436, 12.304], [4.571, 9.424, 10.512], [8.001, 0.454, 6.097], [0.483, 0.132, 6.299], [3.167, 1.306, 6.12], [6.786, 10.088, 5.36], [8.024, 4.979, 6.51], [1.946, 4.815, 11.201], [7.103, 5.45, 11.776], [7.451, 3.862, 11.653], [7.524, 7.674, 7.375], [7.779, 2.079, 5.919], [0.487, 0.898, 7.746], [7.044, 9.17, 9.745], [0.666, 5.137, 15.583], [7.997, 10.326, 7.627], [5.934, 3.531, 6.901], [3.774, 6.914, 6.33], [8.239, 2.718, 9.772], [3.162, 2.058, 12.399], [2.182, 8.636, 11.441], [7.532, 3.424, 6.843], [1.174, 3.648, 18.241], [3.947, 5.738, 9.082], [5.308, 9.598, 5.97], [4.627, 8.132, 5.619], [0.841, 7.464, 6.722], [4.285, 0.281, 5.553], [6.729, 2.955, 10.43], [6.467, 0.016, 12.137], [0.1, 8.24, 12.935], [0.587, 1.597, 13.782], [4.343, 5.45, 5.866], [0.018, 6.261, 9.4], [5.747, 6.3, 11.396], [8.895, 3.776, 10.864], [0.626, 4.956, 10.21], [2.602, 3.357, 11.528], [2.923, 5.73, 10.286], [10.445, 9.899, 10.787], [1.712, 0.873, 5.488], [9.962, 4.402, 14.72], [7.263, 3.034, 13.012], [3.582, 3.204, 21.634], [7.024, 8.337, 16.651], [9.751, 4.9, 19.86], [8.782, 8.451, 23.588], [4.536, 5.632, 16.69], [10.079, 3.2, 23.216], [2.168, 8.452, 22.116], [4.831, 3.2, 23.218], [6.303, 10.2, 21.826], [0.004, 3.126, 19.85], [8.94, 0.616, 17.363], [8.831, 6.699, 21.631], [1.042, 10.225, 19.459], [8.782, 1.453, 23.588], [10.079, 6.699, 23.216], [10.08, 10.199, 23.217], [7.416, 1.45, 22.113], [3.176, 3.2, 19.304], [5.086, 7.608, 16.166], [6.318, 2.907, 19.083], [4.635, 4.23, 18.275], [8.831, 10.199, 21.631], [3.533, 8.453, 23.592], [0.842, 6.859, 14.215], [7.392, 8.262, 19.966], [3.533, 4.957, 23.592], [2.167, 4.953, 22.117], [6.172, 6.669, 19.634], [8.847, 8.469, 17.665], [0.723, 4.95, 23.639], [3.533, 1.453, 23.591], [8.783, 4.952, 23.589], [1.054, 6.702, 21.828], [4.517, 7.083, 18.75], [8.833, 3.2, 21.63], [5.976, 8.449, 23.636], [10.015, 8.95, 19.724], [6.304, 3.2, 21.828], [2.809, 7.319, 14.27], [4.83, 10.199, 23.218], [10.058, 9.744, 16.277], [2.246, 8.616, 19.997], [5.975, 1.45, 23.639], [6.346, 4.731, 16.147], [1.054, 3.2, 21.829], [1.054, 10.202, 21.828], [7.417, 4.95, 22.113], [6.973, 2.39, 17.244], [2.166, 1.451, 22.117], [2.643, 6.77, 19.34], [7.86, 6.926, 15.401], [7.416, 8.451, 22.113], [8.396, 10.235, 19.177], [7.945, 9.686, 15.446], [2.605, 5.926, 17.39], [3.582, 10.201, 21.633], [4.83, 6.699, 23.217], [6.303, 6.7, 21.826], [3.582, 6.703, 21.632], [9.98, 1.152, 19.614], [1.946, 1.657, 19.974], [0.725, 8.45, 23.64], [0.192, 0.42, 14.786], [7.389, 1.425, 19.944], [9.393, 6.917, 19.147], [4.689, 1.952, 19.394], [2.422, 4.916, 20.098], [0.725, 1.449, 23.64], [7.126, 6.547, 17.904], [5.975, 4.949, 23.638], [0.516, 8.06, 15.684], [2.195, 1.801, 13.687], [6.837, 4.815, 19.979], [0.81, 5.312, 17.41], [7.355, 0.684, 16.478], [9.462, 5.651, 17.457], [4.67, 2.171, 12.887], [3.471, 5.792, 13.619], [10.471, 3.003, 14.229], [1.127, 10.081, 17.529], [8.595, 4.078, 15.546], [3.244, 8.882, 15.768], [4.666, 5.839, 12.437], [3.842, 4.918, 15.048], [8.218, 7.483, 13.295], [7.953, 5.564, 16.523], [7.0, 3.192, 15.618], [6.683, 1.547, 14.944], [6.268, 1.525, 13.135], [0.767, 6.764, 18.63], [6.61, 10.063, 17.692]]}, "structure_after_r2SCAN": {"cell_angstrom": [10.5, 10.5, 29.0], "elements": "O Si O Si O O O O O O Si O Si O O O O Si O Si O O O Si O O Si O O O O Si Si Si O O Si O Si O O O O O O O Si Si Si O Si O Si Si O Si O O O O Si O Si Si O O O O O O Si O O Hf O O Hf Hf Hf Hf O Hf O O Hf O Hf Hf Hf Hf O Hf O O O Hf O O Hf Hf O O O O O O O O O O O Hf Hf O O O O O Hf O Hf Hf O Hf Hf O O O Hf O O O O O O O Hf O O O O O O O O Al Al O O Al O O O Pb O O Pb Al Al O Al O O", "tags": "0111001110100100101001000110011000001110001100011101000001111011111110112112122221121222211112211221122221221212112122212112111222211211111212111111111111111111111", "positions_angstrom": [[3.092, 1.121, 7.726], [0.503, 8.563, 11.388], [5.342, 6.048, 9.885], [6.04, 9.405, 11.061], [2.183, 6.984, 5.934], [3.866, 6.94, 7.975], [1.073, 1.769, 9.92], [10.346, 7.377, 10.531], [2.829, 0.67, 11.633], [9.058, 6.115, 8.644], [2.972, 9.834, 10.757], [5.565, 9.463, 7.567], [1.804, 0.98, 8.691], [9.48, 5.622, 13.643], [3.583, 2.873, 5.911], [0.832, 9.074, 6.573], [8.911, 1.346, 10.082], [8.568, 6.41, 7.133], [2.258, 10.058, 9.336], [7.041, 9.083, 8.129], [3.903, 4.361, 8.208], [1.738, 5.552, 12.635], [1.005, 6.893, 8.246], [4.42, 4.039, 6.694], [9.868, 6.897, 6.244], [6.109, 7.896, 11.749], [10.345, 1.029, 10.749], [9.535, 0.22, 5.565], [8.294, 2.97, 8.194], [10.382, 1.477, 12.274], [4.518, 9.49, 10.549], [8.001, 0.454, 6.097], [0.483, 0.132, 6.299], [3.167, 1.306, 6.12], [6.786, 10.088, 5.36], [8.024, 4.979, 6.51], [1.873, 4.805, 11.172], [6.982, 5.468, 11.82], [7.362, 3.9, 11.625], [7.524, 7.674, 7.375], [7.779, 2.079, 5.919], [0.487, 0.898, 7.746], [6.999, 9.185, 9.746], [0.434, 5.129, 15.58], [7.997, 10.326, 7.627], [5.934, 3.531, 6.901], [3.774, 6.914, 6.33], [8.203, 2.753, 9.774], [3.01, 2.06, 12.459], [2.135, 8.607, 11.426], [7.532, 3.424, 6.843], [0.787, 3.81, 18.265], [3.947, 5.738, 9.082], [5.308, 9.598, 5.97], [4.627, 8.132, 5.619], [0.841, 7.464, 6.722], [4.285, 0.281, 5.553], [6.674, 3.011, 10.366], [6.422, 0.054, 12.136], [0.011, 8.271, 12.897], [0.402, 1.646, 13.79], [4.343, 5.45, 5.866], [0.007, 6.265, 9.388], [5.654, 6.343, 11.446], [8.825, 3.825, 10.872], [0.576, 4.934, 10.162], [2.513, 3.354, 11.548], [2.888, 5.683, 10.259], [10.425, 9.919, 10.756], [1.712, 0.873, 5.488], [9.706, 4.423, 14.723], [7.15, 3.038, 12.948], [3.095, 3.337, 21.627], [6.684, 8.368, 16.615], [9.195, 4.984, 19.757], [8.296, 8.583, 23.582], [4.206, 5.593, 16.612], [9.592, 3.332, 23.21], [1.681, 8.584, 22.109], [4.344, 3.332, 23.211], [5.816, 10.332, 21.819], [-0.471, 3.256, 19.821], [8.577, 0.682, 17.307], [8.345, 6.832, 21.624], [0.6, 10.351, 19.461], [8.295, 1.585, 23.581], [9.592, 6.832, 23.209], [9.594, 10.331, 23.21], [6.929, 1.582, 22.106], [2.731, 3.291, 19.34], [4.828, 7.505, 16.203], [5.859, 2.998, 19.064], [4.14, 4.251, 18.196], [8.344, 10.331, 21.624], [3.046, 8.585, 23.585], [0.61, 6.861, 14.199], [6.958, 8.451, 19.956], [3.046, 5.089, 23.586], [1.68, 5.086, 22.11], [5.834, 6.8, 19.617], [8.521, 8.547, 17.602], [0.236, 5.083, 23.632], [3.046, 1.586, 23.584], [8.296, 5.084, 23.582], [0.567, 6.834, 21.821], [4.169, 7.173, 18.789], [8.346, 3.333, 21.623], [5.489, 8.582, 23.63], [9.576, 9.082, 19.708], [5.818, 3.332, 21.821], [2.555, 7.276, 14.37], [4.344, 10.332, 23.211], [9.716, 9.814, 16.237], [1.808, 8.739, 19.991], [5.488, 1.582, 23.632], [6.085, 4.767, 16.253], [0.567, 3.333, 21.822], [0.567, 10.334, 21.822], [6.93, 5.082, 22.106], [6.569, 2.401, 17.266], [1.679, 1.584, 22.11], [2.288, 6.909, 19.381], [7.502, 6.969, 15.359], [6.929, 8.583, 22.107], [7.949, 10.355, 19.16], [7.606, 9.718, 15.39], [2.274, 6.252, 17.287], [3.095, 10.334, 21.626], [4.343, 6.832, 23.21], [5.816, 6.832, 21.819], [3.096, 6.835, 21.626], [9.523, 1.284, 19.588], [1.482, 1.773, 19.969], [0.238, 8.583, 23.634], [-0.042, 0.451, 14.758], [6.934, 1.534, 19.931], [9.016, 7.05, 19.06], [4.248, 2.053, 19.464], [2.024, 5.054, 20.097], [0.238, 1.582, 23.634], [6.911, 6.632, 17.958], [5.488, 5.081, 23.632], [0.15, 8.078, 15.646], [2.01, 1.891, 13.737], [6.304, 4.9, 19.974], [0.489, 5.452, 17.381], [7.004, 0.72, 16.44], [9.198, 5.81, 17.352], [4.531, 2.151, 12.906], [3.266, 5.838, 13.597], [10.19, 3.011, 14.232], [0.711, 10.162, 17.542], [8.322, 4.132, 15.556], [2.7, 8.57, 16.21], [4.531, 5.978, 12.485], [3.592, 4.844, 14.974], [8.06, 7.704, 13.352], [7.676, 5.642, 16.497], [6.748, 3.238, 15.69], [6.484, 1.637, 14.927], [6.153, 1.567, 13.115], [0.419, 6.818, 18.685], [6.257, 10.102, 17.644]]}, "run_times": ["melt and quench of 2 cells with the learned potential PET-MAD, 64 runs (163 atoms): 2,264 to 5,360 s each on 4 vCPUs (AMD EPYC, Intel Xeon).", "r²SCAN relaxation, 128 runs (163 atoms): 98 to 851 s each on 16 vCPUs (AMD EPYC, Intel Xeon).", "HSE06 single point, 4 runs (163 atoms): 408 to 839 s each on 16 vCPUs (AMD EPYC, Intel Xeon)."]}